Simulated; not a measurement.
{"formula": "La2RuPt3Ga4", "space_group": "P-4m2", "property": "relaxed structure and formation energy", "method": {"name": "r²SCAN", "program": "our DFT code", "known_error": "On alloys and other crystals with few anions or none in our tests, it missed measured formation enthalpies by 0.05 eV per atom and volumes by 1.5% on average. Its competing phases and elements may have used any of our builds. Put on one zero, their energies agreed within 0.13 meV per atom in nine of ten, but about one magnetic run in fifty ended in another state."}, "notes": ["A learned potential took the relaxation's first steps, and DFT finished it. No distortion of lower symmetry was looked for, except any that an order of spins or orbitals brings, so the crystal may be unstable against one.", "The values with spin–orbit coupling rest on a further run, with no atom moved. All the others leave it out. In our tests on six compounds, our DFT code and VASP differed by 0.01 eV per atom on average in the coupling's effect on the formation energy.", "The hull is built from a list of measured and predicted phases of these elements, in the same method. Most of those were relaxed by a learned potential and then loosely by DFT, which in a few left the potential's cell as it was.", "In our tests the cohesive energies of 22 transition metals missed by 0.4 eV per atom on average, and a compound carries its elements' errors in proportion.", "The states at the Fermi level are averaged over about 0.1 eV.", "A label such as Pt1 counts that element's sites, in the structure's order.", "The formation energy is relative to double hcp La, hcp Ru, fcc Pt and α-Ga.", "Our list of phases has no other structure of this formula, so none was compared."], "structure": {"cell": {"a": 4.359, "c": 10.151}, "sites": [["La", "2g", 0, 0.5, 0.2421], ["Ru", "1a", 0, 0, 0], ["Pt", "1b", 0.5, 0.5, 0], ["Pt", "2g", 0, 0.5, 0.63], ["Ga", "1c", 0.5, 0.5, 0.5], ["Ga", "1d", 0, 0, 0.5], ["Ga", "2g", 0, 0.5, 0.8776]], "relaxed_in": "r²SCAN", "before_relaxation": {"source": "a calculated one from the Alexandria database", "space_group": "P-4m2", "cell": {"a": 4.383, "c": 10.226}, "sites": [["La", "2g", 0, 0.5, 0.2416], ["Ru", "1a", 0, 0, 0], ["Pt", "1b", 0.5, 0.5, 0], ["Pt", "2g", 0, 0.5, 0.6303], ["Ga", "1c", 0.5, 0.5, 0.5], ["Ga", "1d", 0, 0, 0.5], ["Ga", "2g", 0, 0.5, 0.8767]]}}, "values": {"formation_energy_eV_per_atom": -0.976, "energy_above_hull_meV_per_atom": 0, "cohesive_energy_eV_per_atom": 5.23, "band_gap_eV": 0.0, "states_at_fermi_level_per_eV_per_atom": 0.48, "unenhanced_sommerfeld_coefficient_mJ_per_K2_per_mol_of_atoms": 1.12, "density_g_per_cm3": 10.7, "volume_Å3_per_atom": 19.29, "magnetic_order": "none", "formation_energy_with_spin_orbit_eV_per_atom": -0.964, "band_gap_with_spin_orbit_eV": 0.0, "states_at_fermi_level_with_spin_orbit_per_eV_per_atom": 0.47, "dimensions_of_bonding": 3, "is_polar": false, "nearest_neighbours_Å": {"Pt–Ga": 2.51, "Ru–Ga": 2.51, "La–Ru": 3.28}, "neighbours": {"La": "2 Ru at 3.28 Å, 6 Pt (2 at 3.28 and 4 at 3.34 Å) and 8 Ga (4 at 3.31 and 4 at 3.41 Å)", "Ru": "4 Ga at 2.51 Å, 4 Pt at 3.08 Å and 4 La at 3.28 Å [distorted cuboctahedron]", "Pt1": "4 Ga at 2.51 Å, 4 Ru at 3.08 Å and 4 La at 3.28 Å [distorted cuboctahedron]", "Pt2": "5 Ga (1 at 2.51 and 4 at 2.55 Å) and 4 La at 3.34 Å", "Ga1 and Ga2": "4 Pt at 2.55 Å, 4 Ga at 3.08 Å and 4 La at 3.41 Å", "Ga3": "2 Ru at 2.51 Å, 3 Pt at 2.51 Å and 4 La at 3.31 Å"}, "lowest_mixture_of_other_formulas": [{"formula": "La2Pt3Ga5", "space_group": "Ibam", "share_of_atoms": 0.5, "formation_energy_eV_per_atom": -1.019, "structure_is_from": "Alexandria"}, {"formula": "La3Pt4Ga4", "space_group": "Immm", "share_of_atoms": 0.275, "formation_energy_eV_per_atom": -1.119, "structure_is_by_analogy": true}, {"formula": "LaPt2Ga2", "space_group": "P4/nmm", "share_of_atoms": 0.125, "formation_energy_eV_per_atom": -1.074, "structure_is_by_analogy": true}, {"formula": "Ru", "share_of_atoms": 0.1}], "energy_above_that_mixture_meV_per_atom": -24}, "notes_on_the_results": {"notes": ["The relaxed crystal is itself among the listed phases, one from Alexandria.", "No lower state came from starting with parallel spins."]}, "run_times": {"relaxation_and_ground_state": ["The learned potential PET-MAD, first guess at the structure, which DFT may not use (10 atoms): 9 s on 4 vCPUs (AMD EPYC).", "Our DFT code, r²SCAN single point, 5 runs (10 atoms): from 13 s (192 k-points, light settings) to 28 s (486 k-points) on 4 vCPUs (AMD EPYC), summing to 1.8 min.", "Our DFT code, r²SCAN relaxation (10 atoms, 196 k-points, 5 steps): 27 s on 4 vCPUs (AMD EPYC).", "Our DFT code, r²SCAN relaxation (10 atoms, 486 k-points, 4 steps): 11 s on 16 vCPUs (AMD EPYC).", "Our DFT code, r²SCAN single point with band energies (10 atoms, 256 k-points, bands at 126 k-points): 16 s on 16 vCPUs (AMD EPYC).", "Our DFT code, r²SCAN single point with density of states (10 atoms, 147 k-points, 1,176-point k-mesh for the density of states): 14 s on 16 vCPUs (AMD EPYC).", "Our DFT code, r²SCAN+SOC single point with density of states (10 atoms, 147 k-points, 1,176-point k-mesh for the density of states): 42 s on 16 vCPUs (AMD EPYC).", "Together these used 32 vCPU-minutes."]}}